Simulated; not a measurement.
{"formula": "BiOI", "space_group": "P4/nmm", "property": "band gap", "method": {"name": "HSE06, without phonons or spin–orbit coupling, but for the values that name the coupling", "program": "dft", "known_error": "In our tests on 56 compounds of Tl, Pb or Bi, HSE06 without spin–orbit coupling missed the measured gap by 0.5 eV on average, and was usually too wide."}, "notes": ["HSE06's band edges were sought on its k-mesh, at points where the ground state's bands lie at or near their edges, and where its own levels pointed to a narrower gap. So a place that symmetry doesn't fix is usually taken from those bands, and is only rough.", "The change that spin–orbit coupling makes to the gap is from HSE06 made self-consistent with it.", "In our tests on 16 gaps under 4 eV, HSE06 with the coupling was 0.2 eV narrower than measured on average, and it can be 1 eV narrower in an ionic crystal.", "Coordinates of k are in the reciprocal axes of the conventional cell."], "structure": {"origin_choice": 2, "cell": {"a": 3.99, "c": 9.239}, "sites": [["Bi", "2c", 0.25, 0.25, 0.1319], ["O", "2a", 0.75, 0.25, 0], ["I", "2c", 0.25, 0.25, 0.6689]], "relaxed_in": "r²SCAN+rVV10", "starting_structure": "a measured one from the Crystallography Open Database"}, "values": {"band_gap_eV": 2.33, "gap_type": "indirect", "valence_top_at": "near k = (0.42, 0, 0.5)", "conduction_bottom_at": "Z", "least_direct_gap_eV": 2.63, "least_direct_gap_at": "Z", "band_gap_with_spin_orbit_eV": 1.89, "least_direct_gap_with_spin_orbit_eV": 1.96}, "measured": ["The measured band gap is 1.89 eV, at an unstated temperature, taken here to be of the form with space group P4/nmm (quoted by Shi et al., Physical Review B, 2016).", "A measured gap includes the effects of vibrations and of spin–orbit coupling, which usually narrow it, and an optical one is lower again by the exciton's binding. Where the gap is indirect, a value that isn't said to be direct or indirect may be the lowest direct gap.", "Measured: band gap 1.8 eV (PbFCl type, approximate).", "Measured: band gap 1.89 eV.", "Measured: band gap 1.86 eV.", "Measured: smallest direct gap 1.94 eV (298 K, optical absorption)."], "ground_state": {"method": "r²SCAN+rVV10", "program": "dft", "energy_above_hull_meV_per_atom": 0, "band_gap_eV": 1.9, "band_gap_with_spin_orbit_eV": 1.48, "magnetic_order": "none"}, "run_times": {"this_property": ["HSE06 single point with band energies, 2 runs (6 atoms): 11 s (36 k-points, bands at 3 k-points) and 15 s (64 k-points, bands at 2 k-points) on 16 vCPUs (AMD EPYC).", "HSE06+SOC single point with band energies (6 atoms, 36 k-points, bands at 3 k-points): 56 s on 16 vCPUs (AMD EPYC).", "Together these used 22 vCPU-minutes."]}}